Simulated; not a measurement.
{"material": "amorphous In₆Se₉₄", "family": "selector and phase-change alloys", "design": {"base": "Se", "second": "In", "second_percent": 6, "third": null, "third_percent": 0, "fourth": null, "fourth_percent": 0}, "nominal_atomic_percent": {"In": 6.0, "Se": 94.0}, "method": "One cell of this glass, which learned potentials quenched from the melt and DFT then relaxed. One cell's values scatter about the glass's. The melts were cooled under a load, which was chosen to bring six trial glasses near their measured densities. So fast a quench leaves more disorder than a real glass has, and the composition may really crystallise or unmix. VASP then calculated the cells in r²SCAN+rVV10 at one k-point, without spin. A learned potential proposes how the ions follow a strain or a field, and directions in which it slides are pinned. That can leave one cell's modulus a fifth too high. The moduli are Voigt's averages, an upper bound. Neighbours are counted within 0.4 Å of the sum of their covalent radii but not across four-membered rings, and their means are over the atoms. The mean bond length averages each kind of bond's median. The formation energy is from the elements' crystals and molecules, with no correction. The electrons' responses are plain r²SCAN's. The spectrum is of independent electrons on a finer mesh, with the empty bands raised by HSE06's shift. Tauc's line is fitted where α is 100,000 to 400,000 per cm. The index is at 1550 nm, from that spectrum alone. The index leaves out the defects' absorption, below the Tauc gap or under 0.25 eV in r²SCAN. A nearly gapless cell's index can be a fifth from the others'.", "check_against_measurements": {"summary": "Against measurements on chalcogenide films and glasses, this method's mean error, and its root-mean-square error in a change, were: density 3% low and 4% (32 cases, and 1 with no value); Young's modulus 14% low and 20% (32 cases); index 7% high and 11% (18 cases); dielectric constant κ 4% high and 24% (8 cases, and 2 with no value); Tauc gap 22% low and 29% (27 cases). Over amorphous materials of all sorts, they were 1% high and 2% for 50 bond lengths, and 1% high and 13% for 53 coordination numbers. Between like materials the Tauc gap did no better than predicting no change. There were too few cases to judge dielectric constant κ. No formation energy or thermal conductivity was compared.", "properties": {"density": {"bar": "met", "least_change_taken_as_resolved": "10%"}, "Young's modulus": {"bar": "missed, with an error in a change of 20%, against a bar of 13% and 44% for predicting no change", "least_change_taken_as_resolved": "22%"}, "refractive index": {"bar": "missed, with an error in a change of 11%, against a bar of 3.5% and 22% for predicting no change", "least_change_taken_as_resolved": "13%"}, "mean bond length": {"bar": "missed, with an error in a change of 2.7% among films, against a bar of 2% and 22% for predicting no change", "least_change_taken_as_resolved": "4%"}, "mean coordination number": {"bar": "missed, with an error in a change of 13% (15% among films), against a bar of 10% and 69% for predicting no change", "least_change_taken_as_resolved": "17%"}}, "failed": {"Tauc gap, between like materials": "an error in a change of 29%, against a bar of 9% and 24% for predicting no change"}}, "atoms_in_the_cell": {"In": 6, "Se": 94}, "density_g_per_cm3": 4.436, "youngs_modulus_gpa": 15.108, "mean_coordination": 2.26, "mean_bond_length_angstrom": 2.44, "formation_energy_ev_per_atom": 0.006, "bulk_modulus_gpa": 11.712, "shear_modulus_gpa": 5.878, "failures": [], "structure_from_the_learned_potential": {"cubic_cell_side_angstrom": 14.544, "positions_angstrom": {"In": [[12.722, 4.373, 7.203], [14.259, 5.738, 10.631], [11.731, 1.433, 5.476], [0.007, 0.57, 7.686], [1.342, 10.701, 12.111], [10.009, 5.362, 5.116]], "Se": [[2.556, 14.276, 3.547], [1.77, 6.129, 13.707], [11.59, 0.498, 12.767], [13.963, 8.483, 14.074], [2.226, 9.072, 7.677], [0.062, 8.118, 7.513], [3.409, 13.265, 7.377], [9.078, 6.401, 0.755], [2.422, 0.767, 6.679], [10.769, 7.382, 1.961], [9.801, 11.894, 11.96], [12.123, 14.298, 7.364], [5.044, 7.946, 0.518], [4.983, 2.825, 1.452], [13.469, 11.412, 7.998], [2.467, 5.046, 2.913], [6.669, 2.979, 8.173], [7.071, 14.121, 6.64], [11.168, 2.48, 1.106], [4.755, 3.87, 12.551], [8.624, 11.376, 13.888], [13.407, 9.664, 9.518], [8.145, 12.224, 10.325], [7.972, 2.969, 3.317], [3.079, 7.249, 12.118], [10.203, 7.632, 6.502], [13.485, 11.738, 11.541], [5.082, 13.047, 5.802], [0.559, 5.862, 8.07], [9.113, 7.196, 12.999], [6.598, 14.37, 2.997], [8.715, 10.475, 8.869], [12.43, 7.343, 11.548], [4.686, 5.029, 2.404], [5.909, 9.836, 3.547], [9.357, 0.9, 9.953], [11.579, 6.771, 8.182], [5.743, 2.921, 6.03], [8.796, 2.547, 1.153], [12.705, 10.902, 4.648], [10.218, 3.268, 6.645], [12.553, 5.911, 4.722], [0.664, 0.555, 11.909], [6.631, 8.948, 6.897], [3.161, 11.801, 10.566], [5.41, 8.096, 5.025], [7.248, 7.059, 8.041], [6.278, 9.568, 11.962], [9.467, 3.228, 10.119], [11.621, 0.045, 3.276], [11.853, 4.258, 14.312], [4.338, 4.864, 6.177], [5.388, 1.63, 9.622], [4.804, 12.497, 12.06], [0.758, 0.825, 2.571], [8.925, 13.589, 0.255], [4.854, 9.915, 13.791], [5.24, 14.019, 1.091], [10.017, 11.799, 7.428], [13.776, 13.787, 3.58], [13.566, 1.816, 12.975], [1.071, 4.348, 12.354], [1.363, 8.26, 10.864], [7.953, 5.303, 3.613], [3.808, 14.444, 12.981], [3.815, 3.098, 10.578], [0.625, 12.704, 8.964], [1.194, 9.891, 0.047], [13.44, 5.464, 1.179], [3.484, 12.73, 1.974], [14.248, 10.555, 2.898], [0.443, 2.484, 9.498], [5.36, 6.726, 9.513], [9.641, 8.882, 3.521], [2.374, 4.21, 5.226], [11.952, 9.744, 14.431], [4.934, 8.929, 10.116], [1.685, 13.729, 13.635], [12.615, 11.862, 13.738], [10.676, 10.96, 3.426], [8.595, 12.558, 5.734], [2.496, 8.603, 3.985], [6.891, 8.575, 1.838], [14.052, 2.641, 5.751], [8.961, 3.505, 12.453], [11.528, 0.132, 10.411], [7.648, 5.435, 12.498], [12.86, 3.465, 9.753], [13.584, 4.344, 3.228], [2.27, 10.224, 5.637], [10.551, 6.53, 10.373], [8.512, 13.094, 2.467], [0.244, 8.319, 3.293], [3.433, 2.853, 14.3]]}}, "structure_relaxed_by_dft": {"cubic_cell_side_angstrom": 14.481, "positions_angstrom": {"In": [[12.71, 4.224, 7.214], [14.384, 5.715, 10.472], [11.54, 1.134, 5.565], [0.29, 0.6, 7.531], [2.146, 10.127, 12.019], [9.908, 5.211, 5.183]], "Se": [[2.808, 13.806, 3.67], [1.685, 6.089, 13.907], [11.756, 0.615, 13.524], [14.029, 8.528, 14.029], [2.436, 8.897, 7.125], [0.27, 8.024, 7.665], [3.587, 13.381, 7.527], [9.144, 6.536, 0.509], [2.713, 0.812, 6.444], [10.67, 7.535, 1.886], [9.423, 11.315, 12.131], [11.924, 14.376, 7.959], [4.943, 8.146, 0.303], [4.775, 2.686, 1.625], [12.576, 12.121, 7.659], [2.436, 5.038, 3.046], [6.545, 2.755, 8.377], [6.878, 13.77, 6.827], [10.721, 2.753, 1.791], [4.925, 3.56, 12.915], [7.7, 12.284, 13.395], [12.479, 9.994, 9.967], [9.353, 12.451, 10.094], [7.583, 3.136, 3.431], [3.267, 6.623, 12.274], [9.893, 7.358, 6.77], [14.049, 11.279, 10.971], [5.022, 12.398, 5.998], [0.741, 5.696, 7.939], [9.166, 7.664, 12.822], [6.72, 14.256, 3.048], [8.095, 10.974, 8.654], [12.58, 7.613, 11.315], [4.61, 4.982, 2.341], [5.792, 9.877, 3.597], [9.204, 1.218, 10.637], [11.753, 6.799, 8.071], [5.756, 2.893, 6.191], [8.395, 3.004, 1.244], [12.645, 10.303, 4.765], [10.15, 3.093, 6.725], [12.441, 5.904, 4.833], [0.622, 14.369, 11.978], [7.032, 8.263, 6.458], [2.931, 11.978, 10.334], [5.114, 8.127, 4.975], [6.81, 6.439, 7.879], [6.341, 9.428, 11.458], [9.534, 3.518, 10.306], [11.812, 14.144, 3.411], [12.003, 3.775, 0.162], [4.293, 4.791, 6.292], [4.902, 1.705, 9.714], [4.869, 12.647, 11.439], [0.991, 0.477, 2.829], [8.679, 14.148, 14.471], [4.896, 10.021, 13.286], [5.368, 13.943, 1.153], [9.442, 11.008, 6.811], [13.961, 13.386, 3.889], [13.907, 1.537, 13.165], [0.45, 4.479, 12.722], [1.903, 7.803, 10.72], [7.734, 5.447, 3.895], [4.02, 14.453, 12.804], [3.995, 3.605, 10.799], [0.436, 12.391, 7.855], [1.326, 9.918, 0.0], [13.234, 5.547, 1.278], [3.748, 12.408, 1.908], [13.491, 9.369, 2.708], [0.67, 2.451, 9.409], [4.783, 6.946, 9.053], [9.432, 8.91, 3.487], [2.421, 3.948, 5.222], [12.096, 10.083, 13.909], [5.036, 9.207, 9.527], [2.076, 13.475, 13.646], [13.111, 11.967, 13.158], [10.681, 10.896, 3.619], [8.728, 13.15, 5.686], [2.538, 9.123, 3.413], [6.726, 8.767, 1.709], [13.884, 2.37, 5.694], [8.415, 4.106, 12.35], [11.268, 0.25, 11.238], [7.48, 6.196, 12.024], [12.967, 3.312, 9.753], [13.569, 4.443, 3.316], [1.976, 10.349, 5.36], [10.647, 6.825, 10.277], [8.798, 13.431, 2.211], [0.58, 7.79, 3.304], [3.227, 2.636, 14.377]]}}, "run_times": ["melt and quench on a learned NEP in LAMMPS, and an anneal on PET-MAD-S 1.6, 6 runs (100 atoms): 902 to 1,601 s each on 4 vCPUs (AMD EPYC).", "r²SCAN+rVV10 relaxation in VASP, 6 runs (100 atoms): 1,055 to 3,734 s each on 16 vCPUs (AMD EPYC, Intel Xeon).", "a step, with no result, 4 runs: 91 to 135 s each on 16 vCPUs (AMD EPYC, Intel Xeon).", "r²SCAN+rVV10 elastic constants in VASP, 6 runs (100 atoms): 705 to 1,357 s each on 16 vCPUs (AMD EPYC, Intel Xeon).", "HSE06 levels in VASP, 4 runs (100 atoms): 180 to 269 s each on 16 vCPUs (AMD EPYC, Intel Xeon).", "r²SCAN optical spectrum in VASP, 4 runs (100 atoms): 399 to 576 s each on 16 vCPUs (AMD EPYC, Intel Xeon)."]}